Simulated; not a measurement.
{"formula": "Y3Mg2RhIr2Zn", "space_group": "Amm2", "property": "plasma frequency and Fermi velocity", "method": {"name": "r²SCAN", "program": "The DFT code and BoltzTraP2 26.3.1", "known_error": "In our tests on 28 metals, its plasma frequencies missed the measured ones by 13% in the median and were mostly too high, most of all in the magnets Fe and FeSn, at 1.7 and 2.6 times the measured."}, "notes": ["BoltzTraP2 interpolated the bands from 198 irreducible k-points. The sums over the Fermi surface are at 300 K, without spin–orbit coupling. The plasma frequency is Drude's, unscreened. All electrons are taken to have one mean free path λ, which isn't calculated. Correlations that make electrons heavier are left out."], "structure": {"cell": {"a": 3.996, "b": 12.455, "c": 7.188}, "sites": [["Y", "2a", 0, 0, 0], ["Y", "4d", 0, 0.2016, 0.3666], ["Mg", "4e", 0.5, 0.1204, 0.6965], ["Rh", "2a", 0, 0, 0.5623], ["Ir", "4e", 0.5, 0.1667, 0.0743], ["Zn", "2b", 0.5, 0, 0.3293]], "relaxed_in": "r²SCAN", "starting_structure": "a calculated one from the Open Quantum Materials Database"}, "values": {"plasma_frequency_eV": 3.44, "rms_fermi_velocity_1e5_m_per_s": 4.34, "resistivity_times_mean_free_path_1e-16_ohm_m2": 19.7, "lowest_plasma_frequency_eV": 3.16, "highest_plasma_frequency_eV": 3.6, "resistivity_times_mean_free_path_along_best_axis_1e-16_ohm_m2": 16.9, "resistivity_times_mean_free_path_along_worst_axis_1e-16_ohm_m2": 23.5}, "ground_state": {"method": "r²SCAN", "program": "dft", "energy_above_hull_meV_per_atom": 13, "magnetic_order": "none"}, "notes_on_the_results": {"notes": ["The plasma frequency is 3.60 eV along a, 3.56 along b and 3.16 along c, with a root mean square of 3.44. On their own k-mesh, these sums have 0.48 states per eV and atom at the Fermi level.", "The resistivity times λ is 16.9 × 10⁻¹⁶ Ω m² along a, 19.7 along b and 23.5 along c, with a harmonic mean of 19.7."]}, "run_times": {"this_property": ["r²SCAN single point with band energies (9 atoms, 240 k-points, bands at 80 k-points): 29 s on 4 vCPUs (AMD EPYC).", "r²SCAN single point with band energies, 2 runs (9 atoms, 240 k-points): 13 s (bands at 198 k-points) and 25 s (bands at 320 k-points) on 16 vCPUs (AMD EPYC).", "BoltzTraP2, band interpolation and Boltzmann transport, 2 runs (9 atoms): 4 s (6 bands, 80 irreducible k-points) and 5 s (7 bands, 198 irreducible k-points) on 4 vCPUs (AMD EPYC).", "Together these used 13 vCPU-minutes."]}}